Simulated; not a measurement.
{"formula": "Rb2CoAuO4", "space_group": "Amm2", "property": "Bader charges", "method": {"name": "r²SCAN+U (U = 2.3 eV on Co), with Bader's analysis of the density", "program": "our DFT code", "known_error": "In our tests on over 100 crystals, our DFT code's and VASP's mean charges of an element differed by 0.01 e in the median, and by about 0.3 e at most, in perchlorates, where our DFT code's match a calculation with all the electrons."}, "notes": ["A Bader charge is not an oxidation state: in a salt it's usually smaller, and in an alloy it also counts how the atoms share the space.", "Our own script averages the atoms' charges, and gives any maximum of the density on a bond between two like atoms of a non-metal or metalloid to those atoms.", "The values leave out spin–orbit coupling.", "The remaining notes are on the crystal's structure and ground state.", "In our tests on oxides, the gap in r²SCAN with a U missed measured ones by 0.5 eV on average, and was about as often too wide as too narrow.", "r²SCAN+U can choose the wrong magnetic order, or give one to a crystal that really has none."], "values": {"mean_charges_e": {"Rb": 0.87, "Co": 1.4, "Au": 1.04, "O": -1.05}, "mean_basin_volumes_Å3": {"Rb": 27.1, "Co": 14.0, "Au": 23.5, "O": 16.4}}, "structure": {"cell": {"a": 5.769, "b": 4.718, "c": 12.159}, "sites": [["Rb", "2a", 0, 0, 0], ["Rb", "2b", 0.5, 0, 0.3963], ["Co", "2a", 0, 0, 0.6992], ["Au", "2b", 0.5, 0, 0.6947], ["O", "4c", 0.2264, 0, 0.5934], ["O", "4c", 0.2352, 0, 0.8008]], "relaxed_in": "r²SCAN+U (U = 2.3 eV on Co)", "starting_structure": "a calculated one from the Open Quantum Materials Database"}, "ground_state": {"method": "r²SCAN+U", "program": "our DFT code", "energy_above_hull_meV_per_atom": 0, "magnetic_order": "antiferromagnetic"}, "notes_on_the_results": {"notes": ["The basins leave out 5% of the cell, where the density is under 0.001 electrons per bohr³."]}, "run_times": {"this_property": ["Our DFT code, r²SCAN+U single point with Bader charges (16 atoms, 150 k-points, spin-polarised): 44 s on 16 vCPUs (Intel Xeon)."]}}